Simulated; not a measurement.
{"formula": "La3BiO2", "space_group": "I4/mmm", "property": "Bader charges", "method": {"name": "r²SCAN, with Bader's analysis of the density", "program": "our DFT code", "known_error": "In our tests on over 100 crystals, our DFT code's and VASP's mean charges of an element differed by 0.01 e in the median, and by about 0.3 e at most, in perchlorates, where our DFT code's match a calculation with all the electrons."}, "notes": ["A Bader charge is not an oxidation state: in a salt it's usually smaller, and in an alloy it also counts how the atoms share the space.", "Our own script averages the atoms' charges, and gives any maximum of the density on a bond between two like atoms of a non-metal or metalloid to those atoms.", "Electrons between the atoms, as in an electride, count as an atom's unless the density has a maximum there.", "The values leave out spin–orbit coupling."], "values": {"mean_charges_e": {"La": 1.54, "Bi": -1.74, "O": -1.44}, "mean_basin_volumes_Å3": {"La": 23.1, "Bi": 47.4, "O": 13.5}}, "structure": {"cell": {"a": 4.835, "c": 12.297}, "sites": [["La", "2a", 0, 0, 0], ["La", "4d", 0, 0.5, 0.25], ["Bi", "2b", 0, 0, 0.5], ["O", "4e", 0, 0, 0.1983]], "relaxed_in": "r²SCAN", "starting_structure": "a calculated one from the Alexandria database"}, "ground_state": {"method": "r²SCAN", "program": "our DFT code", "energy_above_hull_meV_per_atom": 96, "magnetic_order": "none"}, "run_times": {"this_property": ["Our DFT code, r²SCAN single point with Bader charges (6 atoms, 600 k-points): 14 s on 4 vCPUs (AMD EPYC)."]}}